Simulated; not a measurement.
{"reaction": "MnCl(CO)5 → MnCl(CO)4 + CO", "what": "Loss of CO from pentacarbonylchloromanganese as a neutral molecule, in the gas", "ligands": {"CO": "carbonyl"}, "about": "Each species is calculated as one uncharged molecule in vacuum, in its lowest form found, whatever its form in a real solid, liquid or vapour. Molecules are chosen to fill series, and some have never been made.", "series": ["Loss of CO from Mn(CO)5Z as a neutral molecule, in the gas"], "method": {"program": "The DFT code, in Gaussian basis sets, with all electrons and scalar relativity (X2C).", "structures": "Shapes, conformers and spins were searched with the learned potential OrbMol-v2. The lowest few of each spin were then relaxed in PBE0-D3(BJ), which also gave the harmonic vibrations. That used x2c-TZVPPall on C and H, and the energies' basis on other atoms.", "energies": "Single points on those structures, each with a search for lower electronic states, in x2c-TZVPPall (quadruple zeta from K on) with added diffuse functions, and with no counterpoise correction. Open shells are unrestricted, and so is a singlet where that lowers it. Each species has the spin that is lowest in ωB97M-V, which is the main method. ωB97M(2) is a double hybrid. Its second-order term can fail badly for a partly filled d shell, above all in the first row.", "CCSD(T)": "On restricted Hartree–Fock orbitals, in x2c-TZVPPall, plus MP2's change on going to x2c-QZVPPall with added diffuse functions. Hf to Hg instead have cc-pwCVTZ-PP and cc-pwCVQZ-PP, with core potentials. The valence is correlated, with any shells just under it, and the rest is frozen. It isn't extrapolated to a complete basis.", "thermal_terms": "An ideal gas at 1 bar, of rigid rotors with PBE0-D3(BJ)'s unscaled harmonic vibrations. The entropy of modes under about 100 cm⁻¹ is damped by Grimme's formula. Only one conformer counts, so entropies and free energies of floppy molecules are rough. All the methods share these terms, and the spin–orbit shift.", "charges_and_bond_orders": "Intrinsic charges and spin populations come from the DFT code's own form of intrinsic atomic orbitals, and bond orders are Wiberg–Mayer indices in similar orbitals.", "spin_orbit_coupling": "Only degenerate radicals' first-order lowering is counted, from their PBE0 orbitals, or for a free atom from the DFT code's built-in PBE atom."}, "check_against_measurements": "On 25 measured binding enthalpies of neutral ligands (mostly CO on transition metals, and amines and ethers on group 13), ωB97M-V is off by a mean of 13 kJ/mol (12%), and misses the marks that were set beforehand. Its changes between like molecules are 52% off, and 23 of the 27 clear ones have the right sign. The other methods' mean errors are PBE0-D3(BJ) 14% (a miss), r²SCAN-D4 17% (a miss), ωB97M(2) 27% (a miss), CCSD(T) 9.9% on 18. CCSD(T)'s leaves out 2 cases with a free Cu atom or opposed spins, withheld by a rule made after this check showed that such values can be far off.", "check_of_the_search": "Of 139 random reactions that were searched again, with 2.5 times the effort and other random starts, 0 of 263 species and 2 of 32 saddles came out over 4 kJ/mol lower. The largest fall in a barrier was 41 kJ/mol (13%). The reaction enthalpies moved by a mean of 0.1 kJ/mol (0.04%). That leaves out 1 whose repeat hadn't ended.", "products_less_reactants": {"enthalpy_at_298_K_kJ_per_mol": {"ωB97M-V": 106.2, "PBE0-D3(BJ)": 118.9, "r²SCAN-D4": 126.4, "ωB97M(2)": 130.8, "CCSD(T)": 114.2}, "agreement": "The 5 values agree on its sign. They span 25 kJ/mol, or 23% of ωB97M-V's.", "its_parts_kJ_per_mol": {"ωB97M-V electronic energy": 113.6, "spin–orbit shift": 0.0, "PBE0-D3(BJ) zero-point energy": -10.6, "heating to 298 K": 3.1}, "PBE0-D3(BJ)_entropy_at_298_K_J_per_mol_K": 166, "ωB97M-V_Gibbs_energy_at_1_bar_kJ_per_mol": {"298 K": 57, "500 K": 23, "700 K": -11}, "D3(BJ)_dispersion's_part_of_PBE0's_value_kJ_per_mol": 6.5}, "the_broken_bond_in_PBE0-D3(BJ)": {"ligand": "CO", "distances_Å": {"Mn–C": 1.858}, "bond_order": 0.7, "relaxed_force_constant_N_per_m": 222, "ligand's_intrinsic_charge_e": 0.02, "ligand's_Bader_charge_e": -0.08, "electronic_energy_to_part_the_unrelaxed_fragments_kJ_per_mol": 162, "their_relaxation_afterwards_kJ_per_mol": {"the rest": -35, "the ligand": 0}}, "ceilings_on_the_rate": {"method": "A rough ceiling, as no path was searched: the equilibrium constant, times the rate at which the two products would rejoin if every collision of hard spheres 5 Å across did so, and at most kT/h. A barrier to rejoining, a change of spin or the need to line up makes the real rate lower, perhaps by powers of ten. It's the forward rate alone, in the high-pressure limit, so a small molecule at a reactor's pressure can be far slower, and a surface far faster. The rates aren't checked against measurements, and an error of 10 kJ/mol changes one 8-fold at 300 °C. The methods share their entropies, whose error can be tenfold too, and isn't in the spread.", "200 °C": {"log10_of_the_rate_per_s": {"ωB97M-V": 6.9, "PBE0-D3(BJ)": 5.5, "r²SCAN-D4": 4.6, "ωB97M(2)": 4.2, "CCSD(T)": 6.0}, "spread_across_methods_in_powers_of_ten": 2.7, "in_ωB97M-V": {"set_by": "the products' parting", "ΔH_kJ_per_mol": 105, "log10_of_the_prefactor_of_exp(−ΔH/RT)_per_s": 18.5}}, "300 °C": {"log10_of_the_rate_per_s": {"ωB97M-V": 8.9, "PBE0-D3(BJ)": 7.7, "r²SCAN-D4": 7.1, "ωB97M(2)": 6.7, "CCSD(T)": 8.2}, "spread_across_methods_in_powers_of_ten": 2.2, "in_ωB97M-V": {"set_by": "the products' parting", "ΔH_kJ_per_mol": 104, "log10_of_the_prefactor_of_exp(−ΔH/RT)_per_s": 18.4}}, "400 °C": {"log10_of_the_rate_per_s": {"ωB97M-V": 10.3, "PBE0-D3(BJ)": 9.3, "r²SCAN-D4": 8.7, "ωB97M(2)": 8.4, "CCSD(T)": 9.7}, "spread_across_methods_in_powers_of_ten": 1.9, "in_ωB97M-V": {"set_by": "the products' parting", "ΔH_kJ_per_mol": 103, "log10_of_the_prefactor_of_exp(−ΔH/RT)_per_s": 18.3}}}, "species": [{"species": "MnCl(CO)5", "name": "pentacarbonylchloromanganese", "formula": "C5ClMnO5", "spin": "singlet", "spins_tried": ["singlet", "triplet", "quintet"], "starts_relaxed": {"by the learned potential": 26, "by DFT, until clearly higher": 3}, "in_PBE0-D3(BJ)": {"bonds_to_the_centre": [{"ligand": "Cl", "count": 1, "distances_Å": {"Mn–Cl": 2.352}, "bond_order": 0.4, "relaxed_force_constant_N_per_m": 160, "ligand's_intrinsic_charge_e": -0.51}, {"ligand": "CO", "count": 4, "distances_Å": {"Mn–C": 1.858}, "bond_order": 0.7, "relaxed_force_constant_N_per_m": 222, "ligand's_intrinsic_charge_e": 0.02}, {"ligand": "CO", "count": 1, "distances_Å": {"Mn–C": 1.799}, "bond_order": 0.92, "relaxed_force_constant_N_per_m": 299, "ligand's_intrinsic_charge_e": -0.06}], "angles_degrees": {"C–Mn–C": [90, 94, 171], "C–Mn–Cl": [86, 180]}, "centre's_charge_e": {"intrinsic": 0.48, "Bader": 1.06}, "dipole_moment_D": 3.2, "highest_filled_level_eV": -7.52, "orbital_gap_eV": 5.35, "zero_point_energy_kJ_per_mol": 118.4, "entropy_at_298_K_J_per_mol_K": 464, "strongest_harmonic_infrared_bands_[cm⁻¹,km/mol]": [[451, 63], [689, 426], [2116, 853], [2160, 2617], [2237, 39]], "atoms_Å": "Mn 0.000 0.000 0.000; Cl -1.621 -1.647 -0.436; C 1.090 -0.969 -1.150; O 1.728 -1.581 -1.854; C 1.241 1.260 0.333; O 2.025 2.057 0.544; C -1.283 0.773 1.098; O -2.086 1.217 1.758; C 0.529 -1.093 1.406; O 0.826 -1.780 2.252; C -0.722 0.897 -1.458; O -1.184 1.417 -2.348"}}, {"species": "MnCl(CO)4", "name": "tetracarbonylchloromanganese", "formula": "C4ClMnO4", "spin": "singlet", "spins_tried": ["singlet", "triplet", "quintet"], "starts_relaxed": {"by the learned potential": 40, "by DFT, until clearly higher": 3}, "in_PBE0-D3(BJ)": {"bonds_to_the_centre": [{"ligand": "Cl", "count": 1, "distances_Å": {"Mn–Cl": 2.209}, "bond_order": 0.55, "relaxed_force_constant_N_per_m": 194, "ligand's_intrinsic_charge_e": -0.48}, {"ligand": "CO", "count": 2, "distances_Å": {"Mn–C": 1.863}, "bond_order": 0.71, "relaxed_force_constant_N_per_m": 200, "ligand's_intrinsic_charge_e": 0.02}, {"ligand": "CO", "count": 2, "distances_Å": {"Mn–C": 1.788}, "bond_order": 0.98, "relaxed_force_constant_N_per_m": 289, "ligand's_intrinsic_charge_e": -0.05}], "angles_degrees": {"C–Mn–C": [90, 92, 175], "C–Mn–Cl": [87, 135]}, "centre's_charge_e": {"intrinsic": 0.56, "Bader": 1.08}, "dipole_moment_D": 1.95, "highest_filled_level_eV": -7.61, "orbital_gap_eV": 4.22, "zero_point_energy_kJ_per_mol": 94.5, "entropy_at_298_K_J_per_mol_K": 432, "strongest_harmonic_infrared_bands_[cm⁻¹,km/mol]": [[659, 61], [2097, 1008], [2124, 578], [2154, 1372], [2218, 64]], "atoms_Å": "Mn 0.000 0.000 0.000; Cl -1.650 -0.462 -1.395; C 1.130 -0.899 -1.177; O 1.818 -1.444 -1.889; C 1.162 1.348 0.179; O 1.883 2.226 0.258; C -1.261 0.863 1.067; O -2.023 1.387 1.716; C 0.723 -0.820 1.415; O 1.155 -1.375 2.311"}}, {"species": "CO", "name": "carbon monoxide", "formula": "CO", "smiles": "[C-]#[O+]", "spin": "singlet"}], "run_times": ["search over shapes, conformers and spins, with the learned potential OrbMol-v2, 3 runs (2 to 12 atoms): 11 to 104 s each on 4 vCPUs (AMD EPYC, Intel Xeon).", "PBE0-D3(BJ) relaxations and vibrations, in the DFT code, 2 runs (10 to 12 atoms): 858 to 958 s each on 8 vCPUs (AMD EPYC).", "single points in four functionals, with PBE0's charges and bond orders, in the DFT code, 2 runs (10 to 12 atoms): 172 to 615 s each on 8 vCPUs (AMD EPYC).", "PBE0-D3(BJ) relaxations and vibrations, in the DFT code (2 atoms): 6 s on 4 vCPUs (AMD EPYC).", "single points in four functionals, with PBE0's charges and bond orders, in the DFT code (2 atoms): 9 s on 4 vCPUs (AMD EPYC).", "CCSD(T) in a triple-zeta basis, and MP2 in a quadruple-zeta one, in the DFT code, 2 runs (10 to 12 atoms): 378 to 1,089 s each on 16 vCPUs (AMD EPYC, Intel Xeon).", "CCSD(T) in a triple-zeta basis, and MP2 in a quadruple-zeta one, in the DFT code (2 atoms): 3 s on 4 vCPUs (AMD EPYC).", "PBE0-D3(BJ) single points of the two unrelaxed fragments, in the DFT code (10 atoms): 62 s on 4 vCPUs (AMD EPYC)."]}